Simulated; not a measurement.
{"conductor": "W (bcc)", "space_group": "Im-3m (229)", "shape": "a free-standing (110) film", "atoms_in_the_bare_cut's_repeat": "W10", "nominal_thickness_nm_at_r²SCAN's_lattice": 2.24, "series": ["The (110) films of W (bcc)"], "about": "The ballistic conductance counts the channels that are open along the current, with the atoms at rest. It's the most that this perfect periodic structure could pass, with ideal contacts, and isn't a resistivity: a real line conducts far less once it's longer than a mean free path, and roughness can scatter its surface's states most.", "method": "Plane-wave PAW DFT in VASP, in r²SCAN, PBEsol, RPBE and PBEsol+SOC, at 450 eV, with the datasets W_sv, about 15 Å of vacuum and no dipole correction. The structure is r²SCAN's, and in PBEsol and RPBE it's scaled evenly to that method's own bulk volume, without being relaxed again. PBEsol+SOC adds spin–orbit coupling to PBEsol's converged potential, without further self-consistency. The self-consistent run, which gives the work function, has a Gaussian smearing of 0.06 eV, and k-points that span 60 Å or more. In its fixed potential we took the bands and their slopes at 2362 k-points in r²SCAN, on a mesh that is 3 times as fine near the Fermi level. Our own script then continued each level linearly across its cell of that mesh, found the chemical potential at 300 K, and averaged the number of open channels over the electrons' energies. The bulk's values are calculated likewise, along the same direction. The nominal thickness is that of a layer that holds the conductor's atoms at the bulk's mean volume for an atom. The excess energy is at 0 K, over as much of the bulk crystal as its atoms make. 1 fΩ m² is 10⁻¹⁵ Ω m², and one quantum is 77.5 µS.", "structure_found_by": "It's a flat cut through the crystal. It keeps r²SCAN's bulk lattice along its plane, in the shortest repeat. PBEsol relaxed all its atoms, both as cut and from a shaken start with no symmetry. The shaken one ended no lower, to within 5 meV, so r²SCAN then relaxed the other. Longer repeats and other packings weren't searched, so it needn't be the lowest form, and a real film might reconstruct or break up. r²SCAN's relaxation has 0.1 eV of smearing, and k-points that span 40 Å or more. With those it also tried a start with parallel moments and one with mixed signs. No moment of 0.1 μB stayed that lowers the cell by 3 meV, so the final runs start with no spin.", "tests": "Our sums gave free electrons' exact conductance within 1% in one, two and three dimensions, but they can miscount at a node or a small gap, usually upwards, unless the mesh there is very fine. Several metals' bulk conductances are within about 1% of those that a second code, our DFT code, gave by another method, and CoSi's and CuAl2's within 3%. A finer mesh moved most tested bulks' by at most about 1%. In seven films, of Cu, Ru, Mo, NiAl, MoP, CoSi and NbAs, a cutoff of 600 eV, 5 Å more vacuum, denser k-points or a finer mesh for the bands moved r²SCAN's conductance by at most 1.1%, its excess energy by 0.4% and its work function by 0.03 eV (0.7%). ", "lab_check": "The conductance hasn't been checked against measurements. The work functions missed our check, on 24 clean faces of ten elements, in films of 1.5 nm or more, against Derry, Kern and Worth's recommended values (as arXiv:1902.07811 quotes them). On average r²SCAN's were 0.28 eV (5.9%) off, PBEsol's 0.20 eV (4.2%) and RPBE's 0.41 eV (8.7%), mostly too low, where our mark was 5%. Their changes between faces were 38 to 43% off, against a mark of 35%, though about 89% had the right sign.", "results": {"r²SCAN": {"ballistic_conductance_along": {"[1-1-1]": {"in_quanta_of_2e2_over_h_per_nm_of_width": 27.3, "per_area_of_the_cross_section_per_fOhm_m2": 0.943, "the_bulk's_per_fOhm_m2": 0.834, "over_the_bulk's": 1.13, "quanta_with_the_chemical_potential_shifted_by_eV": {"-0.2": 26.3, "-0.1": 26.5, "+0.1": 28.9, "+0.2": 31.2}, "conductivity_over_the_bulk's_if_all_states_had_one_lifetime": 0.945}, "[001]": {"in_quanta_of_2e2_over_h_per_nm_of_width": 28.8, "per_area_of_the_cross_section_per_fOhm_m2": 0.995, "the_bulk's_per_fOhm_m2": 0.875, "over_the_bulk's": 1.14, "quanta_with_the_chemical_potential_shifted_by_eV": {"-0.2": 27.6, "-0.1": 27.7, "+0.1": 30.1, "+0.2": 31.8}, "conductivity_over_the_bulk's_if_all_states_had_one_lifetime": 0.988}}, "density_of_states_at_the_chemical_potential_per_eV_and_atom_of_the_conductor": 0.496, "the_bulk's_density_of_states": 0.37, "work_function_eV": 4.85, "excess_energy_eV_per_atom": 0.314, "excess_energy_per_nominal_surface_J_m2": 3.53}, "PBEsol": {"lengths_scaled_by": 0.9949, "ballistic_conductance_along": {"[1-1-1]": {"in_quanta_of_2e2_over_h_per_nm_of_width": 30.3, "per_area_of_the_cross_section_per_fOhm_m2": 1.05, "the_bulk's_per_fOhm_m2": 0.953, "over_the_bulk's": 1.1, "quanta_with_the_chemical_potential_shifted_by_eV": {"-0.2": 28.4, "-0.1": 28.7, "+0.1": 32.8, "+0.2": 35.5}, "conductivity_over_the_bulk's_if_all_states_had_one_lifetime": 0.927}, "[001]": {"in_quanta_of_2e2_over_h_per_nm_of_width": 31.2, "per_area_of_the_cross_section_per_fOhm_m2": 1.08, "the_bulk's_per_fOhm_m2": 0.989, "over_the_bulk's": 1.09, "quanta_with_the_chemical_potential_shifted_by_eV": {"-0.2": 29.5, "-0.1": 29.5, "+0.1": 33.3, "+0.2": 35.9}, "conductivity_over_the_bulk's_if_all_states_had_one_lifetime": 0.948}}, "density_of_states_at_the_chemical_potential_per_eV_and_atom_of_the_conductor": 0.568, "the_bulk's_density_of_states": 0.442, "work_function_eV": 4.89, "excess_energy_eV_per_atom": 0.315, "excess_energy_per_nominal_surface_J_m2": 3.58}, "RPBE": {"lengths_scaled_by": 1.008, "ballistic_conductance_along": {"[1-1-1]": {"in_quanta_of_2e2_over_h_per_nm_of_width": 28.2, "per_area_of_the_cross_section_per_fOhm_m2": 0.967, "the_bulk's_per_fOhm_m2": 0.862, "over_the_bulk's": 1.12, "quanta_with_the_chemical_potential_shifted_by_eV": {"-0.2": 26.8, "-0.1": 26.9, "+0.1": 30.3, "+0.2": 33.5}, "conductivity_over_the_bulk's_if_all_states_had_one_lifetime": 0.935}, "[001]": {"in_quanta_of_2e2_over_h_per_nm_of_width": 29.3, "per_area_of_the_cross_section_per_fOhm_m2": 1.0, "the_bulk's_per_fOhm_m2": 0.901, "over_the_bulk's": 1.11, "quanta_with_the_chemical_potential_shifted_by_eV": {"-0.2": 27.9, "-0.1": 27.9, "+0.1": 31.1, "+0.2": 34.0}, "conductivity_over_the_bulk's_if_all_states_had_one_lifetime": 0.966}}, "density_of_states_at_the_chemical_potential_per_eV_and_atom_of_the_conductor": 0.565, "the_bulk's_density_of_states": 0.428, "work_function_eV": 4.65, "excess_energy_eV_per_atom": 0.28, "excess_energy_per_nominal_surface_J_m2": 3.1}, "PBEsol+SOC": {"lengths_scaled_by": 0.9949, "ballistic_conductance_along": {"[1-1-1]": {"in_quanta_of_2e2_over_h_per_nm_of_width": 27.4, "per_area_of_the_cross_section_per_fOhm_m2": 0.951, "the_bulk's_per_fOhm_m2": 0.869, "over_the_bulk's": 1.09, "quanta_with_the_chemical_potential_shifted_by_eV": {"-0.2": 26.7, "-0.1": 26.8, "+0.1": 29.1, "+0.2": 31.1}, "conductivity_over_the_bulk's_if_all_states_had_one_lifetime": 0.915}, "[001]": {"in_quanta_of_2e2_over_h_per_nm_of_width": 27.6, "per_area_of_the_cross_section_per_fOhm_m2": 0.959, "the_bulk's_per_fOhm_m2": 0.89, "over_the_bulk's": 1.08, "quanta_with_the_chemical_potential_shifted_by_eV": {"-0.2": 27.9, "-0.1": 27.4, "+0.1": 29.0, "+0.2": 31.1}, "conductivity_over_the_bulk's_if_all_states_had_one_lifetime": 0.934}}, "density_of_states_at_the_chemical_potential_per_eV_and_atom_of_the_conductor": 0.53, "the_bulk's_density_of_states": 0.411}}, "agreement_on_the_conductance_per_area": {"[1-1-1]": {"range_across_methods_as_percent_of_their_mean": 11, "it_is": "above the bulk's in every method"}, "[001]": {"range_across_methods_as_percent_of_their_mean": 12, "it_is": "above the bulk's in every method"}}, "inside_the_film": {"about": "In r²SCAN. The shares of the conductance along [1-1-1] weigh each state by its projections on the atoms' spheres, which favour d orbitals.", "layers": 10, "spacings_of_the_top_layers_in_the_bulk_and_here_A": [[2.244, 2.163], [2.244, 2.253], [2.244, 2.243]], "percent_of_the_conductance_by_layer_from_the_top": [["W", 17.6], ["W", 8.3], ["W", 8.7], ["W", 7.9], ["W", 7.5], ["W", 7.5], ["W", 7.9], ["W", 8.7], ["W", 8.3], ["W", 17.6]]}, "structure_in_r²SCAN": {"repeat_A": [[2.7477, 0.0, 0.0], [-0.9159, 2.5906, 0.0]], "currents'_directions": {"[1-1-1]": [1.0, 0.0, 0.0], "[001]": [0.577, 0.816, 0.0]}, "atoms_A": [["W", 0.916, 1.295, 7.574], ["W", 0.0, 0.0, 9.737], ["W", 0.916, 1.295, 11.99], ["W", 0.0, 0.0, 14.233], ["W", 0.916, 1.295, 16.479], ["W", 0.0, 0.0, 18.721], ["W", 0.916, 1.295, 20.967], ["W", 0.0, 0.0, 23.21], ["W", 0.916, 1.295, 25.463], ["W", 0.0, 0.0, 27.626]]}, "run_times": ["r²SCAN relaxation of a bulk crystal, in VASP, 2 runs (1 atoms): 13 to 32 s each on 16 vCPUs (AMD EPYC, Intel Xeon).", "r²SCAN bands of a bulk crystal, in VASP (1 atoms): 272 s on 16 vCPUs (AMD EPYC).", "PBEsol relaxation of a bulk crystal, in VASP, 2 runs (1 atoms): 5 to 12 s each on 16 vCPUs (AMD EPYC).", "PBEsol bands of a bulk crystal, in VASP (1 atoms): 67 s on 16 vCPUs (Intel Xeon).", "RPBE relaxation of a bulk crystal, in VASP, 2 runs (1 atoms): 11 to 16 s each on 16 vCPUs (AMD EPYC, Intel Xeon).", "RPBE bands of a bulk crystal, in VASP (1 atoms): 48 s on 16 vCPUs (Intel Xeon).", "PBEsol bands with spin–orbit coupling of a bulk crystal, in VASP (1 atoms): 193 s on 16 vCPUs (Intel Xeon).", "PBEsol relaxation of a film, in VASP, 2 runs (10 atoms): 365 to 1,202 s each on 16 vCPUs (AMD EPYC, Intel Xeon).", "r²SCAN relaxation of a film, in VASP (10 atoms): 1,974 s on 16 vCPUs (AMD EPYC).", "r²SCAN single point of a film, in VASP, 2 runs (10 atoms): 1,045 to 1,743 s each on 16 vCPUs (AMD EPYC, Intel Xeon).", "r²SCAN bands of a film, in VASP (10 atoms): 16,878 s on 16 vCPUs (AMD EPYC).", "r²SCAN single point of a bulk crystal, in VASP (1 atoms): 51 s on 16 vCPUs (Intel Xeon).", "PBEsol bands of a film, in VASP (10 atoms): 2,716 s on 16 vCPUs (AMD EPYC).", "PBEsol single point of a bulk crystal, in VASP (1 atoms): 38 s on 16 vCPUs (Intel Xeon).", "RPBE bands of a film, in VASP (10 atoms): 6,818 s on 16 vCPUs (AMD EPYC).", "RPBE single point of a bulk crystal, in VASP (1 atoms): 40 s on 16 vCPUs (Intel Xeon).", "PBEsol bands with spin–orbit coupling of a film, in VASP (10 atoms): 25,004 s on 16 vCPUs (AMD EPYC)."]}